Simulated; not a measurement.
{"formula": "AgGaGeS4", "space_group": "I-4", "property": "point defect", "of": {"defect": "Ga vacancy"}, "method": {"name": "r²SCAN supercell at one k-point, searched from several starting structures in PBEsol, corrected for its size, and set against HSE06's band edges", "program": "VASP 6.6.1, with our DFT code for the band edges and the permittivity, and pydefect 0.10.1 for the correction"}, "notes": ["Charges from +3 to −3 were calculated, in a supercell of 56 atoms whose images lie 11.5 Å apart. There, at one mean-value k-point, away from Γ, VASP relaxed 46 defect structures with PBEsol, and then, with r²SCAN, the best at each charge that the defect held. A relaxation stops, often at its first step in the second functional, once it is predicted to gain under 4 meV more in the first or 8 meV in the second, and that gain is counted. One that runs out of steps may have up to 50 meV left. The size correction (after Kumagai and Oba) uses a static permittivity of 8.4 to 8.8 by axis.", "At a charge of −1 or above, the vacancy's holes can bond the anions around it in many ways. So further starting structures brought those anions together, or moved one towards the empty site. The most promising new structures, if any, were also relaxed in r²SCAN, and count where it finds them clearly lower. A still lower one isn't ruled out.", "The remaining notes are on the crystal's structure and ground state.", "r²SCAN puts Cu's and Ag's filled d levels too high, so such a compound's gap is typically 0.6 to 1.1 eV too narrow, and can close."], "caution": "Some of these results are doubtful; see the notes after them.", "structure": {"cell": {"a": 5.737, "c": 9.675}, "sites": [["Ag", "2a", 0, 0, 0], ["Ga", "2b", 0, 0, 0.5], ["Ge", "2c", 0, 0.5, 0.25], ["S", "8g", 0.2187, 0.2435, 0.3646]], "relaxed_in": "r²SCAN", "starting_structure": "a calculated one from the Alexandria database"}, "values": {"host_band_gap_eV": 3.07, "stable_charges": [1, -1, -2, -3], "further_charges_may_be_stable": true, "transition_levels": [{"charges": "+1/-1", "above_valence_band_eV": null, "below_conduction_band_eV": null}, {"charges": "-1/-2", "above_valence_band_eV": 1.81, "below_conduction_band_eV": 1.26}, {"charges": "-2/-3", "above_valence_band_eV": 2.02, "below_conduction_band_eV": 1.05}], "formation_energy_with_fermi_level_at_valence_band_top_eV": {"+1": 1.36, "-1": 3.65, "-2": 5.47, "-3": 7.48}, "formation_energy_with_fermi_level_in_mid_gap_eV": 2.12, "growth_for_these_energies": {"favours_the_defect": "most", "chemical_potentials_from_elements_at_0_K_eV": {"Ga": -2.25}, "in_equilibrium_with": ["elemental S", "solid GeS₂ from the Materials Project", "solid Ag₂GeS₃ from the Materials Project"]}, "opposite_growth": {"chemical_potentials_from_elements_at_0_K_eV": {"Ga": -1.13}, "in_equilibrium_with": ["elemental Ge", "solid AgGaS₂ from the Materials Project", "solid Ga₂S₃ from the Materials Project"], "adds_to_formation_energy_eV": 1.13}, "unpaired_electrons": {"+1": 0, "-1": 0, "-2": 1, "-3": 0}}, "ground_state": {"method": "r²SCAN", "program": "our DFT code", "energy_above_hull_meV_per_atom": 0, "magnetic_order": "none"}, "notes_on_the_results": {"notes": ["Aligned by the mean electrostatic potential, HSE06's valence-band top lies 0.52 eV below r²SCAN's, and its conduction-band bottom 0.22 eV above r²SCAN's, whose gap is 2.33 eV with the supercell's settings. Unless it is said below, a deep level stays put while those edges move, so its depth changes by that edge's shift.", "It isn't clear whether one of its orbitals shifts with a band edge from r²SCAN to HSE06, which leaves its donor level, its acceptor level and its level (+2/+1) unsettled.", "At a charge of −3, its 4 nearest S (at first 2.29 Å away) move about 0.15 Å inwards. At a charge of −2, with one unpaired electron and 45% of the atoms' spin on two S, its 4 nearest S (at first 2.29 Å away) move about 0.15 Å inwards. At a charge of −1, its 4 nearest S (at first 2.29 Å away) move by up to 0.1 Å outwards and 0.7 Å inwards, and two S have formed a bond of 2.07 Å. At a charge of +1, one S atom nearby moves 2.0 Å, into the empty site, and then has 2 S at 2.01 to 2.12 Å. At a charge of +2, with one unpaired electron and 67% of the atoms' spin on two S, one S atom nearby moves 2.2 Å, into the empty site, and then has 2 S at 2.01 to 2.11 Å.", "At a charge of +3 it or the atoms near it can rearrange, but the best such structure that was found misses being stable by 0.13 eV where it comes nearest: one S atom nearby moves 2.4 Å, into the empty site, and then has 3 S at 2.06 to 2.15 Å.", "At a charge of +1 the defect can capture an electron from the conduction-band bottom, which frees 1.55 eV. Its luminescence isn't settled, since its level (+1/0) turns on whether one of its orbitals moves with a band edge, which is in doubt, so these numbers are only for information. The atoms then rearrange, by 20.8 amu^½ Å in mass-weighted distance, and give 0.65 eV to phonons, so the emission peaks at 0.89 eV. Of that relaxation, 0.07 eV is the correction for the cell's size, mostly for the ions' polarisation beyond it. The motion and its forces are only those within the cell. An atom moves by 1.5 Å or more, so that distance is too long if a like site lies nearer. By the forces that set off that motion, the phonons' mean energy is 28 meV, and so the Huang–Rhys factor is 23. That makes the band 0.32 eV wide at half its height in the cold, and 0.45 eV at 300 K. The two states' parabolas cross 0.31 eV up, which is the classical barrier to capture without light. Any error in HSE06's gap passes into these energies. This capture is at the level (+1/0), 1.53 eV above the valence-band top and 1.55 eV below the conduction-band bottom. That isn't among the levels above, since the state at a charge of 0 misses being stable by 0.38 eV where it comes nearest. In that state, with one unpaired electron and 47% of the atoms' spin on two S, one S atom nearby moves 2.5 Å, into the empty site, and then has 2 S at 2.02 to 2.13 Å.", "The energy at a charge of +2 turns on whether one of its orbitals shifts with a band edge from r²SCAN to HSE06, so neither that nor its levels are settled. With the Fermi level at the valence-band top, Ge on Ga's site and a distant vacancy of Ge together cost 1.0 eV less, so there this vacancy may turn into such a pair. With the Fermi level at the conduction-band bottom, Ag on Ga's site and a distant vacancy of Ag together cost 1.5 eV less, so there this vacancy may turn into such a pair. Whether a charge more positive than +1 is stable isn't known, since that turns on an energy that this method can't give.", "These numbers aren't settled, and are only for information. With the Fermi level at the valence-band top, the formation energy came out at 0.96 eV at a charge of +3, 0.83 eV at +2 and 2.89 eV at 0. Counted from the valence-band top, the runs put the level (+2/+1) at 0.53 eV and the level (+1/−1) at 1.15 eV.", "With the Fermi level less than 0.58 eV below the conduction-band bottom its energy is below zero, so it would form until it had pushed the Fermi level back.", "The size correction reaches 2.4 eV, so the energy at a charge of −3 is less sure. The charge −2 is stable by only 0.10 eV, which is within this method's error, so it may not be stable at all. Only the nearest neighbours are listed, so longer bonds may be left out. HSE06 often makes so wide a gap too narrow, by a few tenths of an eV or, in the widest, by over 2 eV, so levels may lie further from one edge or both than is given, and one just inside the true gap may be missed. The edges' error also passes into the formation energies of charged states, and of those with a shallow or localised carrier.", "The remaining notes are on the crystal's structure and ground state.", "Learned potentials relaxed some other structures of this formula and put them higher, and DFT didn't calculate them, so one may still be lower."], "on_the_method": {"known_error": "This sort of defect wasn't checked systematically, but donors' levels deeper than 0.1 eV were 0.4 eV from measured ones on average, and anion vacancies' 0.6 eV; formation energies were 0.5 eV off for Schottky and Frenkel pairs, nearly all in halides, and a like calculation of neutral oxygen vacancies was 0.8 eV off."}}, "run_times": {"this_property": ["Our DFT code, r²SCAN single point (7 atoms, 4×4×4 k-mesh): 5 s on 4 vCPUs (AMD EPYC).", "Our DFT code, HSE06 single point with band energies (7 atoms, 4×4×4 k-mesh, bands at 3 k-points): 47 s on 16 vCPUs (AMD EPYC).", "Our DFT code, r²SCAN single point with band energies (7 atoms, 5×5×5 k-mesh, bands at 4 k-points): 8 s on 4 vCPUs (AMD EPYC).", "Our DFT code, r²SCAN DFPT Γ-point phonons, permittivity and Born charges with their ground state (7 atoms, 5×5×5 k-mesh, further k-points of its own for the field's response): 24 s on 16 vCPUs (AMD EPYC).", "pydefect, finite-size charge corrections, 60 runs: 1 to 5 s each on 4 vCPUs, summing to 2.2 min.", "Its runs, timed or not, include those on the perfect crystal, and any on an element, but not those behind its hull of competing phases."]}}